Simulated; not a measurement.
{"formula": "YNiRuGe2", "space_group": "I-4m2", "property": "optical response and colour of a metal", "method": {"name": "r²SCAN", "program": "dft", "known_error": "In our tests on 21 metals, its reflectance near 633 nm missed the measured one by 4 percentage points in the median, but by 19 to 28 in copper, TiN and AuAl₂, and in an earlier test by 38 in VN."}, "notes": ["The spectrum is that of independent particles, without local fields or spin–orbit coupling. The free electrons' damping isn't calculated, but taken as 0.1 eV. The transitions between bands are smeared by 0.1 eV, and their lifetimes, which would smooth peaks and dips, are left out.", "A reflectance is a flat surface's at normal incidence, and the colour is that of its mirror reflection in daylight. They and ε are means over polarisations. The film is free-standing and has that mean ε, and the sunlight is AM1.5G. The sphere is far smaller than the wavelength, and a value for a range is a mean over photon energy.", "The lowest plasmon is taken as the first energy at which ε₁ rises through zero with an ε₂ under 2, or under 5 if that zero is sharp. The strongest peak of energy loss can lie far higher."], "structure": {"cell": {"a": 4.013, "c": 10.362}, "sites": [["Y", "2a", 0, 0, 0], ["Ni", "2c", 0, 0.5, 0.25], ["Ru", "2d", 0, 0.5, 0.75], ["Ge", "4e", 0, 0, 0.3764]], "relaxed_in": "r²SCAN", "starting_structure": "a calculated one, made by putting other elements into a structure from the Materials Project or the Crystallography Open Database and relaxing it with the learned potential PET-OMat"}, "values": {"unscreened_plasma_energy_of_free_electrons_eV": 4.01, "least_unscreened_plasma_energy_over_polarisations_eV": 3.42, "polarisation_of_plasmon_and_onset": "along c", "lowest_plasmon_eV": 2.06, "interband_onset_eV": null, "width_of_clear_window_above_plasmon_eV": 0.0, "reflectance_percent": {"450 nm": 43, "550 nm": 41, "633 nm": 52, "650 nm": 55}, "permittivity_at_633_nm": {"ε1": -3.3, "ε2": 13}, "interband_ε2": {"0.5 eV": 47, "0.75 eV": 32, "1 eV": 33, "1.25 eV": 21, "1.5 eV": 22, "2 eV": 13, "3 eV": 11, "5 eV": 8.4}, "plasmonic_quality_−ε1/ε2_at_633_nm": 0.25, "colour_CIELAB": {"L*": 71, "a*": 7, "b*": 1, "C*": 7}, "sunlight_absorbed_by_an_opaque_piece_percent": 45, "daylight_through_a_10_nm_film_percent": 37, "width_of_hyperbolic_range_eV": 0.0, "absorption_of_a_small_sphere_in_water_um2_per_um3": {"400 to 700 nm": 18, "700 to 1350 nm": 6.0}, "mean_interband_ε2_from_800_to_2500_nm": 29}, "ground_state": {"method": "r²SCAN", "program": "dft", "energy_above_hull_meV_per_atom": 26, "magnetic_order": "none"}, "notes_on_the_results": {"notes": ["The free electrons' plasma energy is 4.01 eV (3.4 across c and 5.0 along c). The plasmon is given for light polarised along c, where the crystal conducts best. With the transitions between bands, the lowest plasmon lies at 2.06 eV, where that polarisation's ε₁ rises through zero and ε₂, with the free electrons' part, is 5.0. With such a loss a zero counts only if its width is under a fifth of its energy, and this one's width is 0.39 eV. By axis, the lowest plasmons are: none under 8 eV (a zero at 0.58 eV is too damped) across c and 2.06 eV along c.", "Up to 8 eV, the mean ε₂ of the transitions between bands has a local peak of 14 at 3.4 eV. For light polarised along c, the ε₂ of the transitions between bands is already over 1 at 0.3 eV, the lowest energy that is looked at, so no onset is given. It is over 1 at the plasmon, so no clear window, in which it would stay under 1, opens there.", "At 633 nm, by axis, ε is −3.8 + 17i across c and −2.4 + 6.3i along c. Depending on the polarisation, it reflects 56% across c and 45% along c, a contrast of 11 points.", "Between 0.5 and 5 eV, a small sphere of it in water absorbs with its most prominent peak at 2.01 eV, where its cross-section for each volume is 20 μm² per μm³ and ε is −1.2 + 5.5i for the polarisation that absorbs most. By 5 eV that cross-section has risen further, to 47. The sphere's plasmon needs ε₁ near −3.5 and a small ε₂.", "From 0.59 eV to 1.65 eV, ε₁ is negative for one polarisation and positive for another, and that is the widest of several such stretches. But to count as hyperbolic it has to be larger in size than ε₂ in both, and no such range is 0.05 eV wide. Within that stretch it comes nearest at 0.76 eV, where ε is 15 + 33i across c and −45 + 41i along c."]}, "run_times": {"this_property": ["r²SCAN single point with independent-particle optics (5 atoms, 864 k-points, 79 bands, k·p interpolation between the k-points): 69 s on 4 vCPUs (AMD EPYC)."]}}